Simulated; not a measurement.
{"formula": "TlSbTe2", "space_group": "R-3m", "property": "spin–orbit splittings at the band edges", "method": {"name": "r²SCAN with spin–orbit coupling", "program": "dft", "known_error": "In our tests on 11 semiconductors with no atom heavier than tellurium, r²SCAN's split-off energies were typically 5% under the measured ones (in Carrier and Wei, arXiv:cond-mat/0403409), while its gaps are usually too narrow, and its spin splittings have had only one test against measurement (Sakano et al., arXiv:1205.3005)."}, "notes": ["The bands, and so the gap, were made self-consistent with spin–orbit coupling, with no atom moved.", "The crystal has an inversion, which with time reversal keeps every level twofold, so no band's spins are split.", "The remaining notes are on the crystal's structure and ground state.", "The ground state's two gaps alone don't show whether spin–orbit coupling has inverted the bands.", "Without spin–orbit coupling, a narrow gap in r²SCAN+rVV10 of a compound of Sb, Te, Hg or Tl can be too wide as well as too narrow.", "With spin–orbit coupling a gap in r²SCAN+rVV10 is usually too narrow, unless the bands are inverted, so it needn't be nearer the real one than the gap without."], "caution": "Some of these results are doubtful; see the notes after them.", "structure": {"cell": {"a": 4.438, "c": 23.419}, "sites": [["Tl", "3a", 0, 0, 0], ["Sb", "3b", 0, 0, 0.5], ["Te", "6c", 0, 0, 0.2402]], "relaxed_in": "r²SCAN+rVV10", "starting_structure": "a measured one from the Crystallography Open Database"}, "values": {"r²SCAN_gap_without_the_coupling_eV": 0.23, "r²SCAN_gap_with_the_coupling_eV": 0.05, "valence_top_at": "Γ", "conduction_bottom_at": "Γ", "valence_spin_splitting_meV": 0, "valence_spin_splitting_coefficient_α_eV_Å": 0, "conduction_spin_splitting_meV": 0, "conduction_spin_splitting_coefficient_α_eV_Å": 0}, "ground_state": {"method": "r²SCAN+rVV10", "program": "dft", "energy_above_hull_meV_per_atom": 0, "magnetic_order": "none"}, "notes_on_the_results": {"notes": ["In so narrow a gap the coupling may have inverted the bands, which this calculation doesn't check.", "Without the coupling, the valence edge at Γ has three levels within 1.49 eV. With it, the second pair of levels there lies 1.25 eV lower than the first, and the third 1.84 eV lower. The closest fit to one threefold level has a split-off energy of 755 meV. That doesn't count as a value, since levels so far apart may be unrelated, and fit by chance.", "Without the coupling, the conduction edge isn't a threefold level that lies clear of the other bands, so it gets no split-off energy.", "The remaining notes are on the crystal's structure and ground state.", "Learned potentials relaxed some other structures of this formula and put them higher, and DFT didn't calculate them, so one may still be lower."]}, "run_times": {"this_property": ["r²SCAN single point, 2 runs (4 atoms): 5 s (75 k-points) and 10 s (338 k-points) on 4 vCPUs (AMD EPYC).", "r²SCAN single point with band energies, 3 runs (4 atoms, 196 k-points): from 3 s (bands at 3 k-points) to 12 s (bands at 98 k-points) on 4 vCPUs (AMD EPYC), summing to 19 s.", "r²SCAN+SOC single point with band energies (4 atoms, 108 k-points, with a search for the band edges over many further k-points): 7 s on 16 vCPUs (AMD EPYC).", "Together these used 4.1 vCPU-minutes."]}}